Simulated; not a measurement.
{"formula": "Na3RhH6", "space_group": "Pnma", "property": "large polarons", "method": {"name": "r²SCAN, by Fröhlich's model and Feynman's solution of it, from the band masses, the Born charges and the vibrations at Γ", "program": "dft", "known_error": "In our tests on six simple semiconductors and halides, the electrons' coupling lay within 20% of the value that follows from measurements in five (listed by Devreese, arXiv:cond-mat/0004497) and was half of it in CuCl (whose measured phonon we took from memory), and holes, edges of d or f bands and compounds of Pb, Bi or Po weren't tested."}, "notes": ["Masses are in electron masses, at the polar phonons' energy from each band edge, and α is the Fröhlich coupling. The model leaves out short-range forces, which can trap a carrier whatever its α.", "Here k is in the reciprocal vectors of the cell that is given.", "The remaining notes are on the crystal's structure and ground state.", "The gap in r²SCAN is typically 20 to 30% too narrow, by our tests."], "values": {"electron_frohlich_coupling": 2.92, "electron_polaron_binding_meV": 135, "electron_polaron_mass_m_e": 1.2, "hole_frohlich_coupling": null, "hole_polaron_binding_meV": null, "hole_polaron_mass_m_e": null, "mean_longitudinal_polar_phonon_meV": 44}, "structure": {"cell": {"a": 9.262, "b": 5.199, "c": 9.531}, "sites": [["Na", "4c", 0.0448, 0.25, 0.1272], ["Na", "4c", 0.2183, 0.25, 0.7505], ["Na", "4c", 0.397, 0.25, 0.0326], ["Rh", "4c", 0.2215, 0.25, 0.3996], ["H", "4c", 0.1263, 0.25, 0.545], ["H", "4c", 0.3118, 0.25, 0.25], ["H", "8d", 0.1093, 0.0308, 0.3372], ["H", "8d", 0.1694, 0.5225, 0.9635]], "relaxed_in": "r²SCAN", "starting_structure": "a calculated one from the Materials Project"}, "ground_state": {"method": "r²SCAN", "program": "dft", "energy_above_hull_meV_per_atom": 0, "magnetic_order": "none"}, "notes_on_the_results": {"notes": ["ε∞ is 3.21 and ε₀ is 7.92, and 1/ε∞ − 1/ε₀, as a mean over directions, is 0.184. The longitudinal polar modes that screen most lie between 27 and 209 meV. One mean stands for them only roughly.", "Electrons, at a point near k = (0.04, 0.44, 0.04): the conductivity mass is 0.65, and α uses ⟨√m⟩² = 0.68. Summed over the polar modes, α is 2.92, and with a mean phonon of 44 meV the length √(ħ/2mω) is 11.3 Å. The polaron is bound by 135 meV, and its mass is 1.2.", "Holes, at a point near k = (0.05, 0.41, 0.02): their bands are flat in some direction, so they have no mass, and the model doesn't apply."]}, "run_times": {"this_property": ["r²SCAN DFPT Γ-point phonons, permittivity and Born charges with their ground state (40 atoms, 24 k-points, further k-points of its own for the field's response): 1.9 min on 16 vCPUs (Intel Xeon).", "r²SCAN single point with band energies, 2 runs (40 atoms, 24 k-points, bands at 393 k-points): 25 to 39 s each on 16 vCPUs (AMD EPYC).", "r²SCAN single point with band energies, 5 runs (40 atoms, 24 k-points): from 10 s to 11 s (both of those: bands at 4 k-points) on 4 vCPUs (AMD EPYC), summing to 53 s.", "Together these used 52 vCPU-minutes."]}}